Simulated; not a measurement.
{"formula": "UCu2Si2", "space_group": "I4/mmm", "property": "band gap", "method": {"name": "HSE06, without phonons or spin–orbit coupling", "program": "dft", "known_error": "In our tests HSE06 closed several narrow gaps, of up to 0.3 eV, and an optical one of 0.75 eV. A zero can also be false where the real crystal has a lower symmetry."}, "notes": ["The remaining notes are on the crystal's structure and ground state.", "A partly filled 5f shell has several states in r²SCAN, and a calculation can end in one that is up to 0.1 eV per atom above the lowest, with another gap and another ranking of the magnetic orders. In our tests, r²SCAN's volumes for metals with moments on uranium ran from 4% too small to 7% too large.", "DFT can miss strong correlation in the 5f bands of uranium, so the real states at the Fermi level may be quite different.", "r²SCAN can give a metal moments that are too large, or that the real one lacks, and can choose the wrong order."], "caution": "The crystal's structure or ground state is in some doubt; see the notes after the results.", "structure": {"cell": {"a": 3.983, "c": 9.992}, "sites": [["U", "2a", 0, 0, 0], ["Cu", "4d", 0, 0.5, 0.25], ["Si", "4e", 0, 0, 0.3807]], "relaxed_in": "r²SCAN", "starting_structure": "a measured one from the Crystallography Open Database"}, "values": {"band_gap_eV": 0.0}, "measured": ["Measured: band gap 0 eV (a metal, no gap)."], "ground_state": {"method": "r²SCAN", "program": "dft", "energy_above_hull_meV_per_atom": 0, "band_gap_eV": 0.0, "band_gap_with_spin_orbit_eV": 0.0, "magnetic_order": "antiferromagnetic"}, "notes_on_the_results": {"notes": ["The remaining notes are on the crystal's structure and ground state.", "The ground state's moments on uranium are the spins alone, without the orbital moments that spin–orbit coupling brings. The real moments on uranium, and their order, may be quite different, and in many such metals they vanish."]}, "run_times": {"this_property": ["HSE06 single point with band energies, 3 runs (10 atoms, 147 k-points, bands at 8 k-points, spin-polarised): 5.3 to 6.4 min each on 16 vCPUs (AMD EPYC), summing to 17 min.", "PBEsol+U single point, 3 runs (10 atoms, 16 k-points, spin-polarised): 7 to 9 s each on 4 vCPUs (AMD EPYC), summing to 24 s.", "PBEsol+U search for the lowest filling of the orbitals (10 atoms, 16 k-points, spin-polarised, light settings): 7 s on 4 vCPUs (AMD EPYC).", "HSE06 single point with band energies, with its SCF unconverged, 2 runs (10 atoms, 147 k-points, bands at 8 k-points, spin-polarised): 93 s to 2.4 min each on 16 vCPUs (AMD EPYC).", "Together these used 5.7 vCPU-hours."]}}